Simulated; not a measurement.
{"formula": "Gd2Zr2O7", "space_group": "Fd-3m", "property": "phonon spectrum", "method": {"name": "harmonic phonons by finite displacements in r²SCAN", "program": "The DFT code for the forces and phonopy 4.13 for the interpolation, with our own scripts for the force constants and sums", "known_error": "In our tests of r²SCAN on magnetic insulators, mostly with a U, the highest optical frequency at Γ, without any longitudinal shift, was typically 1% from the measured one and at worst 35% (17 crystals), and the entropy, which lacks the spins' part, up to 22% too low (4)."}, "notes": ["The force constants are from frozen waves at 4 distinct wavevectors, on a superlattice that is at least 14 Å across.", "Its magnetic state has less symmetry than its space group, as has any distortion that comes with it, which can split modes, and where it makes two kinds of one named point, the softer is listed.", "The LO–TO splitting is from Born charges and ε∞ found by perturbation theory with PBEsol, on the crystal as relaxed in PBEsol, so the longitudinal modes and the highest frequency are less sure than the rest.", "The sums over the modes are given whether or not the crystal survives to each temperature, and leave out anharmonicity, thermal expansion and the spins' part.", "An instability between the calculated wavevectors could be missed, as could a weak one to a uniform strain.", "The Debye temperature is that of a Debye spectrum with the same mean frequency, and can lie far from the usual one, which rests on the sound waves.", "The dispersion's lines are in the reciprocal axes of the conventional cell, and run from Γ up to the wave that doubles the primitive cell. A point with * is interpolated, which is least sure for the lowest branches, and can make a real mode imaginary. At ζ = 0 the longitudinal modes have their shift for that direction. The moments make some equivalent directions unlike. Each line is only one of those, and its indices don't say which.", "The remaining notes are on the crystal's structure and ground state.", "The gap in r²SCAN is typically 20 to 30% too narrow, by our tests.", "r²SCAN can choose the wrong magnetic order, or give one to a crystal that really has none."], "caution": "The crystal's structure or ground state is in some doubt; see the notes after the results.", "structure": {"origin_choice": 2, "cell": {"a": 10.572}, "sites": [["Gd", "16c", 0, 0, 0], ["Zr", "16d", 0.5, 0.5, 0.5], ["O", "8a", 0.125, 0.125, 0.125], ["O", "48f", 0.4122, 0.125, 0.125]], "relaxed_in": "r²SCAN", "starting_structure": "a calculated one from the Materials Project"}, "values": {"has_imaginary_modes": false, "highest_frequency_cm-1": 779, "optical_frequencies_at_gamma_cm-1": [39, 39, 39, 76, 76, 83, 83, 83, 112, 112, 112, 116, 116, 131, 131, 131, 184, 184, 184, 197, 197, 197, 216, 238, 238, 238, 296, 296, 296, 297, 303, 303, 303, 321, 321, 321, 325, 325, 359, 384, 384, 384, 395, 395, 399, 399, 399, 496, 511, 511, 511, 521, 521, 521, 578, 578, 578, 588, 588, 588, 769, 769, 769], "frequencies_at_zone_boundary_cm-1": {"L": [40, 55, 55, 62, 62, 82, 82, 101, 101, 110, 114, 114, 123, 123, 124, 142, 163, 163, 177, 177, 179, 182, 182, 184, 200, 217, 243, 264, 264, 275, 275, 279, 279, 303, 303, 314, 321, 321, 346, 350, 350, 367, 367, 388, 388, 388, 400, 400, 410, 428, 475, 475, 516, 527, 527, 549, 578, 587, 591, 591, 592, 592, 676, 768, 770, 770], "X": [49, 49, 62, 62, 72, 72, 81, 81, 110, 110, 114, 114, 152, 152, 152, 152, 154, 154, 166, 166, 170, 170, 180, 180, 238, 238, 242, 242, 266, 266, 268, 268, 292, 292, 319, 319, 331, 331, 335, 335, 348, 348, 376, 376, 394, 394, 400, 400, 415, 415, 471, 471, 517, 517, 544, 544, 581, 581, 594, 594, 596, 596, 724, 724, 775, 775]}, "dispersion_cm-1": {"(ζ, 0, 0)": {"ζ = 0": [0, 0, 0, 39, 39, 39, 75, 76, 83, 83, 90, 112, 112, 116, 116, 127, 131, 131, 131, 184, 184, 197, 197, 197, 216, 233, 238, 238, 238, 296, 296, 296, 297, 303, 303, 303, 321, 321, 325, 325, 359, 373, 384, 384, 395, 395, 399, 399, 399, 473, 496, 511, 511, 521, 521, 521, 577, 577, 577, 588, 588, 588, 656, 769, 769, 769], "ζ = 1/2*": [44, 44, 48, 52, 52, 73, 87, 90, 90, 94, 112, 112, 127, 128, 128, 140, 140, 144, 154, 173, 173, 182, 182, 201, 201, 231, 252, 252, 253, 277, 287, 287, 289, 289, 320, 320, 321, 321, 327, 327, 359, 379, 380, 381, 384, 384, 396, 396, 408, 440, 489, 489, 521, 521, 528, 534, 578, 585, 587, 587, 593, 593, 676, 760, 772, 772], "ζ = 1": [49, 49, 62, 62, 72, 72, 81, 81, 110, 110, 114, 114, 152, 152, 152, 152, 154, 154, 166, 166, 170, 170, 180, 180, 238, 238, 242, 242, 266, 266, 268, 268, 292, 292, 319, 319, 331, 331, 335, 335, 348, 348, 376, 376, 394, 394, 400, 400, 415, 415, 471, 471, 517, 517, 544, 544, 581, 581, 594, 594, 596, 596, 724, 724, 775, 775]}, "(ζ, ζ, 0)": {"ζ = 0": [0, 0, 0, 39, 39, 39, 75, 76, 83, 83, 90, 112, 112, 116, 116, 127, 131, 131, 131, 184, 184, 197, 197, 197, 216, 233, 238, 238, 238, 296, 296, 296, 297, 303, 303, 303, 321, 321, 325, 325, 359, 373, 384, 384, 395, 395, 399, 399, 399, 473, 496, 511, 511, 521, 521, 521, 577, 577, 577, 588, 588, 588, 656, 769, 769, 769], "ζ = 1/2*": [44, 52, 54, 60, 64, 75, 84, 102, 104, 106, 112, 114, 126, 136, 136, 138, 150, 153, 155, 170, 180, 186, 187, 194, 221, 223, 242, 245, 263, 274, 278, 284, 285, 294, 301, 315, 324, 331, 336, 346, 353, 364, 376, 381, 390, 391, 394, 398, 411, 425, 478, 480, 515, 525, 532, 543, 578, 585, 591, 592, 592, 595, 684, 754, 770, 778], "ζ = 1": [49, 49, 62, 62, 72, 72, 81, 81, 110, 110, 114, 114, 152, 152, 152, 152, 154, 154, 166, 166, 170, 170, 180, 180, 238, 238, 242, 242, 266, 266, 268, 268, 292, 292, 319, 319, 331, 331, 335, 335, 348, 348, 376, 376, 394, 394, 400, 400, 415, 415, 471, 471, 517, 517, 544, 544, 581, 581, 594, 594, 596, 596, 724, 724, 775, 775]}, "(ζ, ζ, ζ)": {"ζ = 0": [0, 0, 0, 39, 39, 39, 75, 76, 83, 83, 90, 112, 112, 116, 116, 127, 131, 131, 131, 184, 184, 197, 197, 197, 216, 233, 238, 238, 238, 296, 296, 296, 297, 303, 303, 303, 321, 321, 325, 325, 359, 373, 384, 384, 395, 395, 399, 399, 399, 473, 496, 511, 511, 521, 521, 521, 577, 577, 577, 588, 588, 588, 656, 769, 769, 769], "ζ = 1/4*": [39, 43, 43, 50, 50, 81, 81, 81, 92, 92, 112, 112, 118, 120, 120, 128, 136, 152, 152, 178, 178, 185, 185, 204, 216, 226, 227, 254, 254, 282, 284, 284, 294, 306, 307, 307, 320, 320, 338, 338, 354, 380, 380, 381, 387, 387, 396, 396, 404, 444, 494, 494, 514, 525, 525, 533, 578, 585, 585, 587, 591, 591, 665, 768, 769, 769], "ζ = 1/2": [40, 55, 55, 62, 62, 82, 82, 101, 101, 110, 114, 114, 123, 123, 124, 142, 163, 163, 177, 177, 179, 182, 182, 184, 200, 217, 243, 264, 264, 275, 275, 279, 279, 303, 303, 314, 321, 321, 346, 350, 350, 367, 367, 388, 388, 388, 400, 400, 410, 428, 475, 475, 516, 527, 527, 549, 578, 587, 591, 591, 592, 592, 676, 768, 770, 770]}}, "density_of_states": {"bin_width_cm-1": 40, "percent_of_modes": [0, 9, 9, 9, 9, 4, 7, 8, 8, 10, 4, 2, 3, 4, 9, 0, 1, 1, 1, 3]}, "mean_frequency_cm-1": 317, "mean_frequency_by_element_cm-1": {"Gd": 108, "Zr": 223, "O": 403}, "debye_temperature_of_the_mean_frequency_K": 608, "widest_gap_cm-1": 59, "branch_groups": [{"branches": 56, "range_cm-1": [0, 549], "kinetic_energy_percent": {"O": 57, "Gd": 21, "Zr": 21}}, {"branches": 6, "range_cm-1": [577, 597], "kinetic_energy_percent": {"O": 99}}, {"branches": 4, "range_cm-1": [656, 779], "kinetic_energy_percent": {"O": 96}}], "zero_point_energy_meV_per_atom": 58.9, "vibrational_free_energy_meV_per_atom": {"50 K": 59, "100 K": 56, "200 K": 44, "298 K": 25, "600 K": -74, "1000 K": -260}, "vibrational_entropy_J_per_K_mol_atoms": {"50 K": 2.3, "100 K": 6.8, "200 K": 15.7, "298 K": 23.0, "600 K": 38.4, "1000 K": 50.6}, "isochoric_heat_capacity_J_per_K_mol_atoms": {"50 K": 4.2, "100 K": 9.4, "200 K": 16.4, "298 K": 20.0, "600 K": 23.4, "1000 K": 24.4}, "isochoric_specific_heat_at_298_K_J_per_g_K": 0.361, "mean_on_site_force_constant_N_per_m": {"Gd": 161, "Zr": 343, "O": 183}, "rms_displacement_along_one_axis_at_298_K_Å": {"Gd": 0.094, "Zr": 0.062, "O": 0.085}, "rms_displacement_along_one_axis_at_0_K_Å": {"Gd": 0.037, "Zr": 0.033, "O": 0.058}}, "measured": ["Measured: Debye temperature 513.3 K (from elastic constants, ultrasonic pulse-echo)."], "ground_state": {"method": "r²SCAN", "program": "dft", "energy_above_hull_meV_per_atom": 19, "magnetic_order": "antiferromagnetic"}, "notes_on_the_results": {"notes": ["The optical frequencies at Γ are without the shift of the longitudinal modes, which takes none above the highest.", "The zone's boundary is listed only where a wave doubles the cell. The softest mode there has 99% of its kinetic energy on Gd, and moves the atoms mostly across the wavevector. Gd moves furthest.", "The forces are those of its calculated antiferromagnetic order at 0 K.", "The remaining notes are on the crystal's structure and ground state.", "Learned potentials relaxed some other structures of this formula and put them higher, and DFT didn't calculate them, so one may still be lower."]}, "run_times": {"this_property": ["r²SCAN single point (22 atoms, 4×4×4 k-mesh, spin-polarised): 47 s on 4 vCPUs (AMD EPYC).", "r²SCAN single point, 49 runs (spin-polarised): from 28 s (22 atoms, 4×4×4 k-mesh) to 1.9 min (44 atoms, 32 k-points) on 16 vCPUs (AMD EPYC), summing to 49 min.", "PBEsol single point, 2 runs (22 atoms, spin-polarised): 12 s (3×3×3 k-mesh) and 35 s (5×5×5 k-mesh) on 4 vCPUs (Intel Xeon 6975P-C).", "PBEsol relaxation (22 atoms, 3×3×3 k-mesh, spin-polarised, 6 steps): 39 s on 4 vCPUs (Intel Xeon Platinum 8259CL).", "PBEsol single point with band energies, 2 runs (22 atoms, 5×5×5 k-mesh, spin-polarised): 49 s (bands at 52 k-points) and 68 s (bands at 8 k-points) on 4 vCPUs.", "PBEsol DFPT permittivity and Born charges with their ground state (22 atoms, 4×4×4 k-mesh, 4×4×4 k-mesh for the field's response in a reduced basis, spin-polarised): 73 s on one H100 GPU.", "phonopy, phonon spectrum and thermal properties from given force constants (22 atoms): 20 s on 4 vCPUs (Intel Xeon).", "phonopy, phonon density of states from given force constants (22 atoms): 8 s on 4 vCPUs (Intel Xeon).", "phonopy, phonon dispersion from given force constants (22 atoms): 2 s on 4 vCPUs (Intel Xeon).", "Together these used 13 vCPU-hours and 73 s of an H100."]}}